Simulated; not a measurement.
{"film": "Rh", "face": "Rh(100)", "precursor": "Rh(MeCp)(chd)", "co_reactants": ["HCOOH"], "abbreviations": {"MeCpH": "1-methylcyclopentadiene, C6H8", "MeCp": "methylcyclopentadienyl, C6H7", "chd": "1,3-cyclohexadiene, C6H8", "C6H6": "benzene, C6H6"}, "about": "A calculated cycle of thermal atomic layer deposition (ALD), in growth on one face of the film itself, so it says nothing of nucleation on another material. Its values are calculated, and use a measurement only where they say so. The precursor and the process may never have been tried, and volatility wasn't calculated. * marks an adsorbed species, (g) a gas and (s) a solid. Formulas show which atoms are joined, and no multiple bonds.", "caveat": "In rev-vdW-DF2's tests of this slab with Cl, CO and an adatom, a finer k-mesh than the energies' moved an energy of adsorption by up to 0.01 eV (0.6%), a wider cell (where the site was the same) by 0.007 eV (0.4%), and more held layers by 0.02 eV (1.1%), where the percentages are of those energies' mean size.", "series": ["Thermal ALD on Rh(100) with HCOOH, in which the metal's precursor changes", "Thermal ALD on Rh(100) from Rh(MeCp)(chd), in which the co-reactant changes", "Thermal ALD from Rh(MeCp)(chd) and HCOOH, in which the film or its face changes"], "conditions": "Rh(MeCp)(chd) at 10 Pa for 2 s, then HCOOH at 100 Pa for 10 s, each followed by 5 s in vacuum.", "method": {"slab": "The slab was cut from the crystal at rev-vdW-DF2's lattice (a = 3.811 Å), and is 7.6 Å thick, with its lowest 60% of atoms held. In rev-vdW-DF2 its surface energy is 14% above that of the lowest face that was tried, (111).", "dft": "Plane-wave PAW DFT in our DFT code. Each adsorbed fragment and each step was calculated alone on a slab about 11 to 14 Å wide. Learned potentials proposed poses and paths, and rev-vdW-DF2 gave the structures and the adsorbates' harmonic vibrations. r²SCAN+rVV10, optB88-vdW and RPBE are single points on those. optB88-vdW is close kin to rev-vdW-DF2, so their agreement shows little. RPBE has no dispersion, and can leave a molecule unbound on those structures, which acts as a false barrier to its landing, so its kinetics means little for bulky precursors.", "network": "The steps were listed by rule: the loss of each ligand, the scissions of small fragments, chosen transfers of H and of ligands, and the ways to volatile products. A step outside that list may be faster. A metal complex or silane that any of our cycles doses is taken only in the pose in which it lands, even where a step makes it on the face. Some have a form that is lower by 0.2 to about 2 eV, so such a step can be far too slow. A larger ligand breaks down only by the one or two routes that a rough search with the learned potential PET-MAD found easiest, and takes H in one order. That choice matters: for one Ru precursor, adding other cycles' carbon fragments cut the growth 7 to 600 times, and the precursor's own deposition thousands of times.", "rates": "Harmonic transition-state theory, on the adsorbates' own modes less a saddle's lowest, with those under 50 cm⁻¹ raised to that, and ideal gases with their full entropy. There's no tunnelling, and equivalent paths count once. Diffusion and a molecule's landing in its adsorbed state are assumed to have no barrier. An atom joins or leaves a solid, with no barrier, as a bare adatom. On a flat face a lone one usually lies well above the solid, so the last ligand may leave more easily at a real step or island. A metal atom can also do so with one of the face's O, as at a kink, and in a further run with one halogen. Either can give etching, which may or may not be real. Where DFT's layers of a compound film's own elements, or of Al or Zn, gather into islands, atoms also pass straight between those and the solids, which can speed etching as well as growth, though a step's values are a lone adatom's. Other atoms first have to leave theirs.", "simulation": "Our own mean-field rate equations, with 15 sites a nm² and nothing fitted to measurements, ran from the clean face for up to 100 cycles. Residues can go on building up for thousands, so even a growth that isn't marked as still changing may later fall, or stop. By-products never return, one with a metal, Si or B but no C or H leaves no faster than its vapour pressure in that functional allows (where it isn't also a reactant, and the calculated solids and 100 Pa of O2 can make it up; RPBE's is often many powers of ten above the others', and can give false etching), and the face keeps its structure. In a cycle, residues stay on top and block the face, and a solid that their chemical potentials favour is only noted. The precursor was also run by itself, on the steps that all its cycles on this face share, and once more with its metal's carbides, nitrides, oxides and phosphides free to grow and one atomic layer of the film within reach. Any carbon of its own can also become graphite, with no barrier, in a third such run, and in no other. In those three its own O, and its N except on a nitride, are crowded as its other fragments are. No other solid has a surface of its own, so the model can miss the growth of an oxide that ends a real window. The cycles ended sooner only where they repeated exactly, or were very slow to integrate. Any others are marked as still changing if their deposit varied by over 5% plus 0.005 atoms a nm² in the last 30, unless they swing. A swing's mean can depend on the time steps. Bare foreign adatoms that are under 1e-20 a site name no solid, unless the face also holds islands of them, or bare carbon chains.", "crowding": "A fragment's binding weakens as in DFT's layers of it, or of one with the same two or more atoms other than H, and steeply beyond the densest, which a small cell can make too sharp for a large ligand. Any other, and NH3, is raised by the layer's spreading pressure times its van der Waals footprint, and if it's volatile by at most its binding. Any attraction in DFT's layers is left out, unless single atoms gather into islands. A gas with a calculated vapour pressure counts as volatile above 1e-4 Pa, a sharp switch that can itself start or stop the growth. Only this cycle's own layers lend their curves, so another cycle on this face may crowd the same fragment differently. A molecule that may lie on top of the layer takes almost no room, so one that evaporates slowly can pile up past a layer. A metal complex's saddle is raised as its reactants are, and any other by the mean of its two sides. There are no hydrogen bonds between unlike species, so NH3 and H2O are hindered too much. In 5678 of our rev-vdW-DF2 calculations of a fragment or a saddle in a layer of another, made after this rule was chosen, the mean rise was 0.52 eV, and 0.80 eV by this rule, whose mean error was 0.50 eV (77% of the rises' mean size). 40% of those layers were of O, CO, Cl or F, and 75% on pure metals. A full layer can jam, since a step's products need their whole size in it, which can give a false lack of growth. Growth can be very sensitive to those sizes: making one residue 7% smaller cut one cycle's a hundredfold, and giving fragments that differ only in H their own sizes, in place of one, moved some onsets by over 200 K, in several functionals alike. The model also assumes that H crowds only H, that bare metal atoms crowd only each other, that a co-reactant's own O, N, halogen, Si, B, Al or Zn species crowd only each other (but for O beside a halide or oxide precursor), and that all the rest crowd each other. In DFT's layers those groups do crowd each other. The assumption stands in for a real layer's defects and for reactions on top of it, so the groups' amounts can add up to more than a real face holds. One further run has a single group. Where a layer was calculated in two cells, and its lone fragment binds more strongly in the wider one than in the narrower, that gain is left out, as is any smaller repulsion."}, "checks_against_measurements": ["This model missed our pass mark against published processes (70% of each outcome right, and temperatures within 50 K, better than guessing their median and 75% in order). So did an earlier version, whose cases guided its changes. It ran at its own doses, on flat faces, and is fitted to no case, but wasn't built blind to any. Growth counted, self-limited or not, at any temperature that the paper tried, unless one foreign solid stayed favoured. The figures are rev-vdW-DF2's. Its new cases are too few for a pass. Of 6 processes that grew the metal, it grew it in 3, but all of those are just old cases with one more dose. In 6 that grew an oxide or a nitride, it grew no metal, but nothing else either. For 7 precursors, its temperatures of decomposition were a mean 219 K from the published ones (42% of the absolute temperature; +162 K with its sign), or 120 K (23%; +40 K) if their carbon can become graphite, against 85 K for guessing their median. Many of the published ones are only upper bounds, and one is disputed. On the old cases, which are no test of the changes, it grew the metal in 19 of the 24 that did (RPBE in 4, and rev-vdW-DF2 in 2 if every adsorbate crowds every other), and wrongly in 3 of the 11 that didn't. It was off by 78 K (16%; +58 K) in 18 lowest reported temperatures of growth, against 47 K for guessing, and by 267 K (50%; +255 K) in 8 of decomposition, or 126 K (24%; +37 K) with graphite, against 86 K. Temperatures outside 50 to 650 °C count as those ends, and without graphite 9 of the 15 precursors didn't decompose below 650 °C. Most of the processes that grew the metal burn the ligands of Ru, Rh or Ir, and none confirms the model's growth from a chloride, or of a silicide or an aluminide.", "The model also missed our pass mark on published processes for Co, Cu, Ni, Pt, W and four nitrides, with no silicide or aluminide among them. They were listed beforehand, but the model was then changed after runs on closely related cycles, and a few weren't calculated. In rev-vdW-DF2 it grew the metal in 13 of 15 that did (7 if every adsorbate crowds every other, and 4 in RPBE), though two of those were only a Cu precursor's own decomposition. The count stayed at 13 until more of nitrogen's steps were added, which made it 14, but that came after these results had been seen, so the gain is no test. It grew the metal in just 2 of 12 more that had been set aside as poorer tests. It grew a conducting nitride in 2 of 10 that did, and only from 450 °C. Of 28 that gave an oxide, another nitride or nothing, it wrongly grew the conductor in 11 (4 with that crowding), and nothing in 14. With O₂ or O₃ as the only co-reactant, all 12 processes of Co, Cu, Ni and W really gave oxides, but it gave the metal in 7. It was off by a mean 122 K (23% of the absolute temperature; +89 K with its sign) in 11 lowest reported temperatures of growth, most of all on the nitrides, against 79 K for guessing their median. In 11 temperatures of decomposition, many only bounds and none on Cu or Ni, it was off by 264 K (51%; +264 K), or 135 K (26%; +84 K) with graphite, against 66 K. Those figures count as 650 °C the 2 that didn't grow below that, and the 7 that didn't decompose (1 with graphite).", "Against the tabulated enthalpies of 26 whole reactions of 12 precursors (halides, carbonyls and RuO₄), for each molecule of precursor, the mean absolute error was 1.57 eV (47% of the mean size) in rev-vdW-DF2, 1.59 (47%) in r²SCAN+rVV10, 1.94 (57%) in optB88-vdW and 1.76 (52%) in RPBE. Every one was too far uphill in every method, so the methods' spread doesn't show this error. VASP repeated three of them in all but RPBE, and was a further 0.05 to 0.36 eV uphill (2% to 13% of the error). In rev-vdW-DF2, 93 differences between them of over 0.3 eV (5.1 on average) were 15% off, and 95% had the right sign. So rev-vdW-DF2 missed our pass mark (0.5 eV and 15%). For 3 that burn two precursors' ligands, the mean absolute error was 5.53 eV (8.9% of the mean size) in rev-vdW-DF2, 4.46 (7.1%) in r²SCAN+rVV10, 5.67 (9.1%) in optB88-vdW and 4.88 (7.8%) in RPBE. So rev-vdW-DF2 missed our pass mark (the same).", "Against 15 barriers of small molecules on Ru, Rh, Ir and NiAl, derived from measurements (three are those of functionals that match molecular beams, one of them RPBE), the mean absolute error was 0.41 eV (46% of the mean size) in rev-vdW-DF2, 0.50 (55%) in r²SCAN+rVV10, 0.35 (39%) in optB88-vdW and 0.16 (18%) in RPBE. On average rev-vdW-DF2 put the 7 from the gas 0.56 eV (77%) too low, the 5 splittings on the surface 0.29 eV (31%) too low and the 3 recombinations 0.28 eV (22%) too high. In rev-vdW-DF2, 29 differences between them of over 0.2 eV (0.87 on average) were 58% off, and 86% had the right sign. So rev-vdW-DF2 missed our pass mark (0.2 eV and 25%, with differences under 50% off and 85% right in sign). RPBE met it. Trends between faces are barely tested. No measured case had a halogen, a precursor or a large ligand, or was on Mo or a silicide.", "Against 9 binding energies of H, O and small molecules on Ru, Rh and Ir, derived from measurements, the mean absolute error was 0.33 eV (29% of the mean size) in rev-vdW-DF2, 0.49 (43%) in r²SCAN+rVV10, 0.33 (29%) in optB88-vdW and 0.29 (25%) in RPBE. In rev-vdW-DF2, all of them were too strong. RPBE's error is mostly that of NH₃ and two alkanes, which it binds too weakly or not at all. In rev-vdW-DF2, 7 differences between them of over 0.2 eV (0.61 on average) were 25% off, and 100% had the right sign. So rev-vdW-DF2 missed our pass mark (0.2 eV and 25%, with differences under 50% off and 85% right in sign). Trends between faces are barely tested. No measured case had a halogen, a precursor or a large ligand, or was on Mo or a compound."], "this_network": {"fragments": 99, "steps": {"with a saddle": 135, "with no saddle on their lowest proposed path": 1, "with an estimated top": 3}, "layers": 13}, "how_steps_are_given": "Each functional's list is the reaction energy and the barrier (electronic, in eV), and log10 of the rate constant per second at 200, 300 and 400 °C. All are for the bare face, and count from reactants that lie apart, so crowding changes them. A rate is the constant times each reactant's coverage, and a landing's is for one site at its dose's pressure. The bonds and the prefactor are rev-vdW-DF2's, and the prefactor goes with the electronic barrier at 300 °C. The lists of fastest steps rank only scissions, chosen transfers and desorption, and not additions or most other reverse steps, which may be faster.", "cycle": {"simulation": "rev-vdW-DF2's at 400 °C", "outcome": "self-limited growth", "its last cycle's balance for each Rh atom, to two figures, without traces but with side reactions, which an endless supply of gas can make huge": "Rh(MeCp)(chd)(g) + 320000 HCOOH(g) → Rh(s) + 0.74 C6H6(g) + 310000 CO2(g) + 6100 CO(g) + 310000 H2(g) + 6100 H2O(g)", "route": "One closed route along that cycle's net flows, for one unit of Rh. Others run beside it, so its net reaction needn't be the balance.", "net": {"reaction": "Rh(MeCp)(chd)(g) + 12 HCOOH(g) → Rh(s) + 24 CO(g) + 39/2 H2(g)", "electronic energy, and free energy at 200, 300 and 400 °C with each gas at 1 bar, in eV": {"rev-vdW-DF2": [29.35, 3.98, -0.25, -4.5], "r²SCAN+rVV10": [31.97, 6.61, 2.38, -1.88], "optB88-vdW": [27.19, 1.83, -2.4, -6.65], "RPBE": [25.02, -0.35, -4.57, -8.83]}, "agreement": "The functionals disagree on the sign at 300 °C, where they differ by up to 6.95 eV, or 290% of its mean size.", "by_other_methods": {"about": "Enthalpy at 298 K, partly from measurement. The gases and the solid's free atoms are in each method, in Gaussians, with rev-vdW-DF2's vibrations. The atoms condense by their elements' measured enthalpies of sublimation (CRC Handbook, 2000), and a compound forms from its elements in rev-vdW-DF2. It has no spin–orbit coupling, whose lowering of a heavy atom would put deposition further downhill. No rate or simulation uses it. Against the tabulated enthalpies of 12 reductions of gaseous halides and oxides by H₂, the mean absolute error was 0.46 eV (20% of the mean size) in ωB97M-V, 0.55 (23%) in ωB97M(2) and 0.35 (15%) in CCSD(T). So ωB97M-V missed our pass mark (0.5 eV and 15%). On the 26 reactions by which the slabs' methods were checked, the mean absolute error was 0.72 eV (21% of the mean size) in ωB97M-V, 0.85 (25%) in ωB97M(2) and 0.32 (9.4%) in CCSD(T). On the 3 that burn ligands, the mean absolute error was 1.68 eV (2.7% of the mean size) in ωB97M-V, 1.68 (2.7%) in ωB97M(2) and 0.32 (2.1%) in CCSD(T) (on the 1 that gave a value). No scored case had Rh or Ir.", "enthalpy_at_25_°C_eV": {"CCSD(T)": 16.9, "ωB97M-V": 18.25, "ωB97M(2)": 18.11}}}, "doses": [{"dose": "Rh(MeCp)(chd)", "sum": "Rh(MeCp)(chd)(g) → Rh(s) + 15/2 H2(g) + 12 C*", "steps": [{"step": "Rh(MeCp)(chd)(g) → Rh(MeCp)(chd)*", "rev-vdW-DF2": [-1.75, 0.0, 3.7, 3.7, 3.6], "r²SCAN+rVV10": [-2.19, 0.0, 3.7, 3.7, 3.6], "optB88-vdW": [-1.73, 0.0, 3.7, 3.7, 3.6], "RPBE": [0.17, 0.17, -2.4, -2.0, -1.7]}, {"step": "Rh(MeCp)(chd)* → Rh(cyclo[C(CH2)CHCHCHCH])(chd)* + H*", "rev-vdW-DF2": [-3.13, 0.34, 10.1, 10.6, 10.9], "r²SCAN+rVV10": [-3.48, 0.31, 10.4, 10.8, 11.1], "optB88-vdW": [-3.04, 0.42, 9.2, 9.8, 10.3], "RPBE": [-1.87, 0.43, 9.1, 9.8, 10.2], "bonds_at_the_saddle": "C–H 1.41 Å", "log10_prefactor": 13.6}, {"step": "Rh(cyclo[C(CH2)CHCHCHCH])(chd)* → Rh(chd)* + cyclo[C(CH2)CHCHCHCH]*", "rev-vdW-DF2": [-0.13, 0.19, 10.6, 10.9, 11.1], "r²SCAN+rVV10": [-0.15, 0.13, 11.1, 11.4, 11.5], "optB88-vdW": [-0.15, 0.21, 10.3, 10.7, 10.9], "RPBE": [-0.26, 0.21, 10.4, 10.7, 10.9], "bonds_at_the_saddle": "Rh–C 2.87 Å", "log10_prefactor": 12.5}, {"step": "Rh(chd)* → Rh(cyclo[CH2CHCHCHCHCH])* + H*", "rev-vdW-DF2": [-0.57, 0.77, 5.8, 7.1, 8.0], "r²SCAN+rVV10": [-0.71, 0.79, 5.7, 7.0, 7.9], "optB88-vdW": [-0.49, 0.83, 5.2, 6.6, 7.6], "RPBE": [-0.19, 0.74, 6.2, 7.4, 8.3], "bonds_at_the_saddle": "C–H 1.45 Å", "log10_prefactor": 13.9}, {"step": "Rh(cyclo[CH2CHCHCHCHCH])* → Rh* + cyclo[CH2CHCHCHCHCH]*", "rev-vdW-DF2": [-0.18, 0.28, 9.4, 10.0, 10.4], "r²SCAN+rVV10": [-0.13, 0.3, 9.2, 9.8, 10.2], "optB88-vdW": [-0.21, 0.25, 9.7, 10.2, 10.6], "RPBE": [-0.29, 0.24, 9.8, 10.3, 10.7], "bonds_at_the_saddle": "Rh–C 3.33 Å", "log10_prefactor": 12.4}, {"step": "cyclo[CH2CHCHCHCHCH]* → C6H6* + H*", "rev-vdW-DF2": [-0.82, 0.22, 10.7, 11.0, 11.2], "r²SCAN+rVV10": [-0.93, 0.18, 11.1, 11.3, 11.5], "optB88-vdW": [-0.77, 0.28, 10.1, 10.5, 10.8], "RPBE": [-0.71, 0.29, 10.0, 10.4, 10.7], "bonds_at_the_saddle": "C–H 1.22 Å", "log10_prefactor": 12.9}, {"step": "cyclo[C(CH2)CHCHCHCH]* → cyclo[C(CH)CHCHCHCH]* + H*", "rev-vdW-DF2": [0.28, 0.84, 5.6, 6.9, 7.8], "r²SCAN+rVV10": [0.23, 0.83, 5.7, 6.9, 7.8], "optB88-vdW": [0.39, 0.95, 4.4, 5.9, 7.0], "RPBE": [0.46, 1.0, 3.9, 5.4, 6.6], "bonds_at_the_saddle": "C–H 1.64 Å", "log10_prefactor": 14.3}, {"step": "C6H6* → cyclo[CCHCHCHCHCH]* + H*", "rev-vdW-DF2": [0.91, 1.38, -0.2, 2.1, 3.8], "r²SCAN+rVV10": [0.87, 1.39, -0.2, 2.1, 3.7], "optB88-vdW": [0.97, 1.46, -1.0, 1.4, 3.2], "RPBE": [0.98, 1.45, -1.0, 1.5, 3.2], "bonds_at_the_saddle": "C–H 1.70 Å", "log10_prefactor": 14.3}, {"step": "cyclo[C(CH)CHCHCHCH]* → cyclo[C(C)CHCHCHCH]* + H*", "rev-vdW-DF2": [-0.06, 0.57, 8.4, 9.2, 9.9], "r²SCAN+rVV10": [-0.17, 0.51, 8.9, 9.7, 10.3], "optB88-vdW": [0.02, 0.64, 7.6, 8.6, 9.3], "RPBE": [0.0, 0.62, 7.8, 8.7, 9.4], "bonds_at_the_saddle": "C–H 1.56 Å", "log10_prefactor": 14.2}, {"step": "cyclo[CCHCHCHCHCH]* → cyclo[CCCHCHCHCH]* + H*", "rev-vdW-DF2": [-0.05, 0.49, 9.1, 9.9, 10.4], "r²SCAN+rVV10": [-0.08, 0.51, 8.9, 9.7, 10.3], "optB88-vdW": [-0.08, 0.49, 9.2, 9.9, 10.5], "RPBE": [-0.18, 0.39, 10.3, 10.8, 11.3], "bonds_at_the_saddle": "C–H 1.58 Å", "log10_prefactor": 14.2}, {"step": "cyclo[CCCHCHCHCH]* → cyclo[CCCCHCHCH]* + H*", "rev-vdW-DF2": [1.18, 1.61, -1.6, 1.0, 2.9], "r²SCAN+rVV10": [1.17, 1.66, -2.1, 0.6, 2.6], "optB88-vdW": [1.22, 1.67, -2.2, 0.5, 2.5], "RPBE": [1.23, 1.67, -2.3, 0.5, 2.5], "bonds_at_the_saddle": "C–H 1.83 Å", "log10_prefactor": 15.2}, {"step": "cyclo[C(C)CHCHCHCH]* → CHCHCHCHCC*", "rev-vdW-DF2": [0.12, 0.81, 4.8, 6.3, 7.3], "r²SCAN+rVV10": [0.04, 0.8, 4.9, 6.3, 7.4], "optB88-vdW": [0.1, 0.83, 4.6, 6.1, 7.1], "RPBE": [0.13, 0.82, 4.7, 6.2, 7.2], "bonds_at_the_saddle": "C–C 1.96 Å", "log10_prefactor": 13.4}, {"step": "cyclo[CCCCHCHCH]* → CCHCHCHCC*", "rev-vdW-DF2": [-1.45, 0.72, 6.1, 7.4, 8.3], "r²SCAN+rVV10": [-1.61, 0.73, 6.0, 7.3, 8.2], "optB88-vdW": [-1.32, 0.81, 5.1, 6.6, 7.6], "RPBE": [-1.37, 0.67, 6.7, 7.9, 8.7], "bonds_at_the_saddle": "C–C 1.94 Å", "log10_prefactor": 13.7}, {"step": "CHCHCHCHCC* → CCHCHCHCC* + H*", "rev-vdW-DF2": [-0.1, 0.63, 8.2, 9.2, 9.8], "r²SCAN+rVV10": [-0.1, 0.61, 8.5, 9.4, 10.0], "optB88-vdW": [-0.06, 0.76, 6.9, 8.0, 8.9], "RPBE": [-0.23, 0.72, 7.3, 8.4, 9.2], "bonds_at_the_saddle": "C–H 1.54 Å", "log10_prefactor": 14.7}, {"step": "CCHCHCHCC* → CCCHCHCC* + H*", "times": "2", "rev-vdW-DF2": [-0.16, 0.51, 8.7, 9.4, 9.9], "r²SCAN+rVV10": [-0.34, 0.38, 10.0, 10.5, 10.9], "optB88-vdW": [-0.03, 0.66, 7.1, 8.1, 8.8], "RPBE": [0.14, 0.81, 5.5, 6.7, 7.6], "bonds_at_the_saddle": "C–H 1.55 Å", "log10_prefactor": 13.9}, {"step": "CCCHCHCC* → CCHCHCC* + C*", "times": "2", "rev-vdW-DF2": [-0.12, 1.32, 0.1, 2.5, 4.2], "r²SCAN+rVV10": [-0.11, 1.41, -0.8, 1.7, 3.5], "optB88-vdW": [-0.09, 1.33, 0.0, 2.4, 4.1], "RPBE": [-0.21, 1.23, 1.1, 3.3, 4.9], "bonds_at_the_saddle": "C–C 1.92 Å", "log10_prefactor": 14.1}, {"step": "CCHCHCC* → CCHCHC* + C*", "times": "2", "rev-vdW-DF2": [-1.08, 0.86, 3.5, 5.0, 6.1], "r²SCAN+rVV10": [-1.31, 0.79, 4.2, 5.6, 6.6], "optB88-vdW": [-0.9, 0.99, 2.1, 3.8, 5.1], "RPBE": [-0.89, 0.99, 2.1, 3.9, 5.1], "bonds_at_the_saddle": "C–C 1.81 Å", "log10_prefactor": 12.5}, {"step": "CCHCHC* → CHCHC* + C*", "times": "2", "rev-vdW-DF2": [0.09, 1.32, -0.6, 1.8, 3.5], "r²SCAN+rVV10": [-0.02, 1.3, -0.4, 1.9, 3.6], "optB88-vdW": [0.11, 1.35, -0.9, 1.6, 3.3], "RPBE": [0.13, 1.38, -1.2, 1.3, 3.0], "bonds_at_the_saddle": "C–C 1.78 Å", "log10_prefactor": 13.4}, {"step": "CHCHC* → C2H2* + C*", "times": "2", "rev-vdW-DF2": [-1.18, 0.28, 10.6, 11.0, 11.3], "r²SCAN+rVV10": [-1.29, 0.26, 10.9, 11.2, 11.5], "optB88-vdW": [-1.09, 0.41, 9.1, 9.8, 10.3], "RPBE": [-1.07, 0.4, 9.3, 10.0, 10.4], "bonds_at_the_saddle": "C–C 1.74 Å", "log10_prefactor": 13.5}, {"step": "C2H2* → CHC* + H*", "times": "2", "rev-vdW-DF2": [0.09, 0.79, 6.3, 7.5, 8.4], "r²SCAN+rVV10": [-0.01, 0.75, 6.7, 7.9, 8.7], "optB88-vdW": [0.17, 0.86, 5.4, 6.9, 7.9], "RPBE": [0.16, 0.84, 5.7, 7.1, 8.1], "bonds_at_the_saddle": "C–H 1.54 Å", "log10_prefactor": 14.5}, {"step": "CHC* → C2* + H*", "times": "2", "rev-vdW-DF2": [0.84, 1.5, -1.5, 1.1, 2.9], "r²SCAN+rVV10": [0.73, 1.49, -1.4, 1.2, 3.0], "optB88-vdW": [0.82, 1.49, -1.4, 1.1, 3.0], "RPBE": [0.9, 1.55, -2.1, 0.6, 2.5], "bonds_at_the_saddle": "C–H 1.63 Å", "log10_prefactor": 14.3}, {"step": "C2* → 2 C*", "times": "2", "rev-vdW-DF2": [-1.88, 0.79, 4.3, 5.7, 6.7], "r²SCAN+rVV10": [-2.01, 0.79, 4.3, 5.7, 6.7], "optB88-vdW": [-1.68, 0.91, 3.0, 4.6, 5.8], "RPBE": [-1.75, 0.85, 3.7, 5.2, 6.3], "bonds_at_the_saddle": "C–C 1.80 Å", "log10_prefactor": 12.7}, {"step": "2 H* → H2*, with no saddle by assumption", "times": "15/2", "note": "Many starts of H2* fell apart as they relaxed on the learned potential PET-MAD, so the simulation lets it split and rejoin with no saddle, beside any path that has one. DFT didn't test that.", "reaction_energy_eV": {"rev-vdW-DF2": 0.99, "r²SCAN+rVV10": 1.2, "optB88-vdW": 0.89, "RPBE": 0.8}}, {"step": "H2* → H2(g)", "times": "15/2", "rev-vdW-DF2": [0.05, 0.05, 11.3, 11.2, 11.2], "r²SCAN+rVV10": [0.08, 0.08, 11.0, 11.0, 11.0], "optB88-vdW": [0.07, 0.07, 11.1, 11.1, 11.1], "RPBE": [-0.05, 0.0, 12.4, 12.1, 11.9], "log10_prefactor": 11.7}, {"step": "Rh* → Rh(s)", "reaction_energy_eV": {"rev-vdW-DF2": -0.83, "r²SCAN+rVV10": -0.84, "optB88-vdW": -0.76, "RPBE": -0.67}}]}, {"dose": "HCOOH", "sum": "12 HCOOH(g) + 12 C* → 24 CO(g) + 12 H2(g)", "steps": [{"step": "HCOOH(g) → HCOOH*", "times": "12", "rev-vdW-DF2": [-0.79, 0.0, 5.1, 5.0, 5.0], "r²SCAN+rVV10": [-0.98, 0.0, 5.1, 5.0, 5.0], "optB88-vdW": [-0.82, 0.0, 5.1, 5.0, 5.0], "RPBE": [-0.17, 0.0, 3.3, 3.2, 3.1]}, {"step": "HCOOH* → HCO* + OH*", "times": "12", "rev-vdW-DF2": [-0.73, 0.28, 8.7, 9.2, 9.5], "r²SCAN+rVV10": [-0.97, 0.15, 10.2, 10.4, 10.5], "optB88-vdW": [-0.7, 0.3, 8.6, 9.1, 9.4], "RPBE": [-0.29, 0.67, 4.6, 5.8, 6.6], "bonds_at_the_saddle": "C–O 1.61 Å", "log10_prefactor": 11.7}, {"step": "HCO* → CO* + H*", "times": "12", "rev-vdW-DF2": [-0.65, 0.51, 9.2, 10.0, 10.6], "r²SCAN+rVV10": [-0.66, 0.45, 9.8, 10.5, 11.0], "optB88-vdW": [-0.65, 0.56, 8.7, 9.6, 10.2], "RPBE": [-0.87, 0.5, 9.4, 10.1, 10.7], "bonds_at_the_saddle": "C–H 1.43 Å", "log10_prefactor": 14.5}, {"step": "OH* → H* + O*", "times": "12", "rev-vdW-DF2": [0.03, 0.86, 5.6, 6.9, 7.8], "r²SCAN+rVV10": [-0.03, 0.95, 4.7, 6.1, 7.2], "optB88-vdW": [0.06, 0.92, 5.0, 6.4, 7.4], "RPBE": [0.17, 0.95, 4.6, 6.1, 7.1], "bonds_at_the_saddle": "O–H 1.44 Å", "log10_prefactor": 14.5}, {"step": "C* + O* → CO*", "times": "12", "rev-vdW-DF2": [-0.24, 1.76, -6.1, -2.8, -0.5], "r²SCAN+rVV10": [-0.05, 1.95, -8.1, -4.5, -2.0], "optB88-vdW": [-0.37, 1.76, -6.1, -2.8, -0.5], "RPBE": [-0.64, 1.67, -5.1, -2.0, 0.2], "bonds_at_the_saddle": "C–O 1.87 Å", "log10_prefactor": 12.6}, {"step": "CO* → CO(g)", "times": "24", "rev-vdW-DF2": [2.12, 2.12, -6.1, -2.3, 0.3], "r²SCAN+rVV10": [2.33, 2.33, -8.4, -4.2, -1.3], "optB88-vdW": [2.06, 2.06, -5.5, -1.8, 0.7], "RPBE": [1.66, 1.66, -1.3, 1.7, 3.7], "log10_prefactor": 16.3}, {"step": "2 H* → H2*, with no saddle by assumption", "times": "12", "values": "as above"}, {"step": "H2* → H2(g)", "times": "12", "values": "as above"}]}]}, "competing_reactions": {"fastest_steps_of_each_reactant_and_ligand": {"Rh(MeCp)(chd)*": [{"step": "Rh(MeCp)(chd)* + H* → Rh(chd)* + MeCpH*", "note": "Its top isn't a converged saddle, but is held where a learned potential's was.", "rev-vdW-DF2": [-2.19, 0.21, 10.7, 11.0, 11.3], "r²SCAN+rVV10": [-2.38, 0.22, 10.5, 10.9, 11.2], "optB88-vdW": [-2.2, 0.23, 10.4, 10.8, 11.1], "RPBE": [-1.29, 0.27, 10.0, 10.5, 10.8], "log10_prefactor": 12.8}, {"step": "Rh(MeCp)(chd)* → Rh(cyclo[C(CH2)CHCHCHCH])(chd)* + H*", "values": "as above"}, {"step": "Rh(MeCp)(chd)* → Rh(chd)* + (MeCp)*", "note": "Its top isn't a converged saddle, but is held where a learned potential's was.", "rev-vdW-DF2": [-2.93, 0.2, 10.0, 10.4, 10.6], "r²SCAN+rVV10": [-3.2, 0.23, 9.7, 10.1, 10.4], "optB88-vdW": [-2.9, 0.18, 10.2, 10.5, 10.7], "RPBE": [-1.94, 0.21, 9.9, 10.3, 10.6], "log10_prefactor": 12.1}, {"step": "Rh(MeCp)(chd)* → Rh(MeCp)(chd)(g)", "rev-vdW-DF2": [1.75, 1.75, -1.3, 1.9, 4.2], "r²SCAN+rVV10": [2.19, 2.19, -6.0, -2.0, 0.8], "optB88-vdW": [1.73, 1.73, -1.1, 2.1, 4.3], "RPBE": [-0.17, 0.0, 13.0, 13.1, 13.1], "log10_prefactor": 17.3}], "HCOOH*": [{"step": "HCOOH* → HCOO* + H*", "rev-vdW-DF2": [-0.68, 0.4, 10.5, 11.0, 11.3], "r²SCAN+rVV10": [-0.82, 0.41, 10.4, 10.9, 11.2], "optB88-vdW": [-0.69, 0.41, 10.5, 10.9, 11.2], "RPBE": [-0.5, 0.46, 9.8, 10.4, 10.8], "bonds_at_the_saddle": "O–H 1.48 Å", "log10_prefactor": 14.5}, {"step": "HCOOH* → COOH* + H*", "rev-vdW-DF2": [-0.78, 0.22, 10.2, 10.4, 10.6], "r²SCAN+rVV10": [-1.0, 0.07, 11.8, 11.7, 11.7], "optB88-vdW": [-0.67, 0.32, 9.2, 9.6, 9.9], "RPBE": [-0.4, 0.56, 6.6, 7.4, 8.0], "bonds_at_the_saddle": "C–H 1.32 Å", "log10_prefactor": 12.4}, {"step": "HCOOH* → HCOOH(g)", "rev-vdW-DF2": [0.79, 0.79, 8.2, 9.5, 10.4], "r²SCAN+rVV10": [0.98, 0.98, 6.1, 7.8, 9.0], "optB88-vdW": [0.82, 0.82, 7.8, 9.2, 10.1], "RPBE": [0.17, 0.17, 13.0, 13.1, 13.1], "log10_prefactor": 16.4}], "(MeCp)*": [{"step": "(MeCp)* → cyclo[C(CH2)CHCHCHCH]* + H*", "rev-vdW-DF2": [-0.33, 0.34, 10.0, 10.4, 10.7], "r²SCAN+rVV10": [-0.43, 0.3, 10.4, 10.8, 11.0], "optB88-vdW": [-0.29, 0.41, 9.2, 9.8, 10.2], "RPBE": [-0.19, 0.46, 8.7, 9.4, 9.8], "bonds_at_the_saddle": "C–H 1.42 Å", "log10_prefactor": 13.4}], "chd*": [{"step": "chd* → cyclo[CH2CHCHCHCHCH]* + H*", "rev-vdW-DF2": [-0.64, 0.18, 12.1, 12.3, 12.4], "r²SCAN+rVV10": [-0.72, 0.16, 12.3, 12.5, 12.6], "optB88-vdW": [-0.59, 0.25, 11.3, 11.6, 11.9], "RPBE": [-0.49, 0.29, 10.9, 11.3, 11.6], "bonds_at_the_saddle": "C–H 1.44 Å", "log10_prefactor": 13.9}, {"step": "chd* → chd(g)", "rev-vdW-DF2": [2.68, 2.68, -10.4, -5.4, -2.0], "r²SCAN+rVV10": [3.12, 3.12, -15.1, -9.3, -5.3], "optB88-vdW": [2.59, 2.59, -9.4, -4.6, -1.3], "RPBE": [1.02, 1.02, 7.3, 9.2, 10.5], "log10_prefactor": 18.1}]}, "the_precursor_alone": {"about": "One dose and purge of the precursor on the clean face at 400 °C, in rev-vdW-DF2's simulation.", "gases_given_off_less_taken_up_per_nm2": {"H2(g)": 8.6, "Rh(MeCp)(chd)(g)": -1.8, "C6H6(g)": 1.3, "cyclo[C(CH2)CHCHCHCH](g)": 0.0056}, "left_on_each_nm2": {"C*": 8.9, "CCHCHCC*": 0.71, "CCHCHC*": 0.19, "CCCHCHCC*": 0.07}, "one_of_its_routes": "Rh(MeCp)(chd)(g) → Rh(s) + C6H6(g) + CCHCHCC* + 7/2 H2(g) + C*", "steps": [{"step": "Rh(MeCp)(chd)(g) → Rh(MeCp)(chd)*", "values": "as above"}, {"step": "Rh(MeCp)(chd)* → Rh(cyclo[C(CH2)CHCHCHCH])(chd)* + H*", "values": "as above"}, {"step": "Rh(cyclo[C(CH2)CHCHCHCH])(chd)* → Rh(chd)* + cyclo[C(CH2)CHCHCHCH]*", "values": "as above"}, {"step": "Rh(chd)* → Rh(cyclo[CH2CHCHCHCHCH])* + H*", "values": "as above"}, {"step": "Rh(cyclo[CH2CHCHCHCHCH])* → Rh* + cyclo[CH2CHCHCHCHCH]*", "values": "as above"}, {"step": "cyclo[CH2CHCHCHCHCH]* → C6H6* + H*", "values": "as above"}, {"step": "cyclo[C(CH2)CHCHCHCH]* → cyclo[C(CH)CHCHCHCH]* + H*", "values": "as above"}, {"step": "C6H6* → C6H6(g)", "rev-vdW-DF2": [2.91, 2.91, -13.9, -8.6, -4.8], "r²SCAN+rVV10": [3.36, 3.36, -18.7, -12.5, -8.2], "optB88-vdW": [2.76, 2.76, -12.3, -7.2, -3.7], "RPBE": [1.21, 1.21, 4.2, 6.4, 7.9], "log10_prefactor": 17.0}, {"step": "cyclo[C(CH)CHCHCHCH]* → cyclo[C(C)CHCHCHCH]* + H*", "values": "as above"}, {"step": "cyclo[C(C)CHCHCHCH]* → CHCHCHCHCC*", "values": "as above"}, {"step": "CHCHCHCHCC* → CCHCHCHCC* + H*", "values": "as above"}, {"step": "CCHCHCHCC* → CCCHCHCC* + H*", "values": "as above"}, {"step": "CCCHCHCC* → CCHCHCC* + C*", "values": "as above"}, {"step": "2 H* → H2*, with no saddle by assumption", "times": "7/2", "values": "as above"}, {"step": "H2* → H2(g)", "times": "7/2", "values": "as above"}, {"step": "Rh* → Rh(s)", "values": "as above"}]}, "by_thermodynamics": {"about": "Each reactant's most favourable overall reaction by itself or with the film, whatever its rate, among the calculated solids and this network's gases, by rev-vdW-DF2's free energy at 300 °C.", "Rh(MeCp)(chd)": {"reaction": "Rh(MeCp)(chd)(g) → Rh(s) + 33/4 C(s) + 15/4 CH4(g)", "electronic energy, and free energy at 200, 300 and 400 °C with each gas at 1 bar, in eV": {"rev-vdW-DF2": [-4.95, -6.7, -7.03, -7.34], "r²SCAN+rVV10": [-5.11, -6.86, -7.19, -7.49], "optB88-vdW": [-5.15, -6.9, -7.22, -7.53], "RPBE": [-4.02, -5.77, -6.1, -6.41]}, "agreement": "The functionals agree on the sign at 300 °C, where they differ by up to 1.12 eV, or 16% of its mean size."}, "HCOOH": {"reaction": "HCOOH(g) → 3/4 CO2(g) + 1/4 CH4(g) + 1/2 H2O(g)", "electronic energy, and free energy at 200, 300 and 400 °C with each gas at 1 bar, in eV": {"rev-vdW-DF2": [-0.48, -0.78, -0.84, -0.9], "r²SCAN+rVV10": [-0.51, -0.81, -0.87, -0.93], "optB88-vdW": [-0.5, -0.8, -0.86, -0.92], "RPBE": [-0.62, -0.92, -0.98, -1.04]}, "agreement": "The functionals agree on the sign at 300 °C, where they differ by up to 0.14 eV, or 16% of its mean size."}}, "decomposition_in_the_gas": {"method": "Single points in Gaussian bases in our DFT code, on PBE0-D3(BJ) structures, for the single steps that a search with the learned potential OrbMol-v2 found likeliest. Saddles have transition-state theory's rates, and bonds that break without one a ceiling, from rejoining at every collision. The rates are for 10 Pa of the vapour in 100 Pa of N2, and are forward ones alone, so less is lost where the products rejoin. Surfaces, chains and routes of several steps aren't counted, and can be far faster. Against 5 measured rates of silanes' and aluminium alkyls' eliminations at high pressure, the rates were off by a mean factor of 18.1 in ωB97M-V, 19.8 in PBE0-D3(BJ) and 86.0 in r²SCAN-D4. As free-energy barriers, in ωB97M-V, 8 differences between them of over 0.2 eV (0.68 on average) were 29% off, and 100% had the right sign. So ωB97M-V missed our pass mark (tenfold, with differences under 50% off and 85% right in sign). No transition metal's rate was checked, nor the slowing at low pressure. These rates aren't in the simulation.", "Rh(MeCp)(chd)": {"fastest_at_400_°C": "Rh(MeCp)(chd) → Rh(MeCp) + chd", "doubts": ["A cyclic diene can pass its hydrogens to the metal and on to another ligand, or lose them as H2, in several steps, which the total lacks.", "Some of these results are doubtful; see the notes after them."], "log10 of a ceiling on the calculated channels' forward rate per second at 200, 300 and 400 °C": {"ωB97M-V": [-13.5, -7.5, -3.3], "PBE0-D3(BJ)": [-15.7, -9.3, -4.8], "r²SCAN-D4": [-18.0, -11.2, -6.4], "ωB97M(2)": [-20.7, -13.4, -8.3], "CCSD(T)": [-19.2, -12.2, -7.3]}, "notes_on_the_results": {"doubts": ["The fastest channel, Rh(MeCp)(chd) → Rh(MeCp) + chd, needs a change of spin, so its real rate may be lower by many powers of ten.", "ωB97M-V's energy of Rh(MeCp)(chd) → Rh(MeCp) + chd is 52 kJ/mol below CCSD(T)'s 373 (both electronic), so the main value is unsure."]}}, "HCOOH": {"fastest_at_400_°C": "HCOOH → H2O + CO", "log10 of the calculated channels' forward rate per second at 200, 300 and 400 °C": {"ωB97M-V": [-18.4, -13.1, -9.4], "PBE0-D3(BJ)": [-18.0, -12.8, -9.1], "r²SCAN-D4": [-16.7, -11.7, -8.2], "ωB97M(2)": [-18.3, -13.0, -9.3], "CCSD(T)": [-18.4, -13.1, -9.3]}}}}, "simulated_growth": {"about": "Simulated every 25 °C. Growth is the metal's atoms a nm² in the last cycle, and counts from 0.15. It's unlimited, as in chemical vapour deposition, if it's over 30 or if a dose of the precursor by itself still deposits over a quarter as much after 200 to 1,900 s of it, on the shared steps, which lack any traps or routes that this cycle's add. That deposit may then still be changing, by tenfold or more. What one reactant deposits otherwise is named at about that share, and etching is a net loss of the metal. Such rates assume an endless supply of gas. Self-limited growth needn't be saturated, since the cycle may clear the residues that stop a reactant by itself. A window is where growth is self-limited, the metal's share of the deposit is within 9 at.% of the film's, the precursor doesn't go on depositing with its residues, and no foreign solid is named. One is named only if it's favoured at the end of every dose (in unlimited growth, of the precursor's), among the elements and the incomplete set of compounds, nearly all binary, that were calculated. The face also has to hold over one atom a nm² of each of its foreign elements, even if only in whole ligands, so a solid may be favoured within a window too. Of several, the one that gains most for each of its atoms is named, though another may be more stable. Where the cycles swing, and no solid passes that test in all of them, one that passes it in over half of them is named. All four functionals put every checked deposition from a halide, a carbonyl or RuO4 too far uphill, by about half of its enthalpy's mean size, so a lack of growth, or etching, may be false even where they agree.", "doubt": "The precursor's carbon has no sink in the model's main runs, so any that stays shuts the face, and limits the growth by assumption. A lack of deposition by the precursor alone, or a window's upper end, is therefore no sign that it's stable. In the other limit, if its carbon can also become graphite with no barrier, which may be too easy, the precursor alone first goes on depositing at 275 °C in rev-vdW-DF2. Only bare C atoms and chains become graphite, so any other fragments can jam the face, and delay that by over 100 K. At 350 to 375 °C in optB88-vdW the cycles don't settle, but swing, and their mean is given. Such swings need the model's uniform layer, and may not be real. Whether rev-vdW-DF2 has a window rests on which adsorbates are assumed to crowd each other.", "rev-vdW-DF2": {"outcomes": {"50 to 325 °C": "no growth of Rh, with solid C favoured", "350 to 375 °C": "self-limited growth, with solid C favoured", "400 to 650 °C": "self-limited growth"}, "°C": [100, 150, 200, 250, 300, 350, 400], "Rh in a cycle": [0, 0, 0, 0, 0.044, 0.34, 1.3], "Rh from the precursor alone, with no sink for its carbon": [0, 0, 0, 0, 0, 0, 0], "Rh from the precursor alone, if its residues can form solids, and its carbon graphite, with no barrier": [0, 0.0087, 0, 0, 4.0, 12, 140], "C left in broken ligands by its first dose": [17, 17, 17, 17, 16, 14, 14], "at_325_°C_where_the_cycles_give_no_growth": {"left_on_each_nm2": {"C*": 6.8, "O*": 0.084}, "most_limiting_step": "C* + O* → CO*, in the dose and purge of HCOOH. Its barrier on the bare face is 1.76 eV. Made ten times faster both ways, it raises the growth a few cycles later from 0.13 to 0.49, the most of 34 tried that pile up no residue. Over the last 20 of 200 more cycles the mean growth is 0.46 with that haste, and 0.13 without."}}, "r²SCAN+rVV10": {"outcomes": {"50 to 325 °C": "no growth of Rh, with solid C favoured", "350 to 425 °C": "self-limited growth, with solid C favoured", "450 to 650 °C": "self-limited growth"}, "°C": [100, 150, 200, 250, 300, 350, 400], "Rh in a cycle": [0, 0, 0, 0, 0.0098, 0.37, 1.6], "Rh from the precursor alone, with no sink for its carbon": [0, 0, 0, 0, 0, 0, 0], "Rh from the precursor alone, if its residues can form solids, and its carbon graphite, with no barrier": [0, 0, 0.015, 0, 1.3, 4.9, 28], "C left in broken ligands by its first dose": [18, 19, 19, 19, 17, 17, 16], "at_325_°C_where_the_cycles_give_no_growth": {"left_on_each_nm2": {"C*": 2.9, "CCHCHC*": 2.6, "O*": 2.5, "CCHCHCC*": 0.78}, "most_limiting_step": "C* + O* → CO*, in the dose and purge of HCOOH. Its barrier on the bare face is 1.95 eV. Made ten times faster both ways, it raises the growth a few cycles later from 0.059 to 0.27, the most of 33 tried that pile up no residue. Over the last 20 of 200 more cycles the mean growth is 0.27 with that haste, and 0.059 without."}}, "optB88-vdW": {"outcomes": {"50 to 325 °C": "no growth of Rh, with solid C favoured", "350 °C": "self-limited growth, with solid C favoured", "375 to 650 °C": "self-limited growth"}, "°C": [100, 150, 200, 250, 300, 350, 400], "Rh in a cycle": [0, 0, 0, 0.0061, 0.02, 0.71, 2.4], "Rh from the precursor alone, with no sink for its carbon": [0, 0, 0, 0, 0, 0, 0], "Rh from the precursor alone, if its residues can form solids, and its carbon graphite, with no barrier": [0, 0.013, 0, 0.0078, 4.5, 9.1, 110], "where_the_layer_swings_from_cycle_to_cycle_so_that_the_last_ones'_mean_is_given": "350 to 375 °C", "C left in broken ligands by its first dose": [17, 18, 18, 17, 17, 17, 16], "at_325_°C_where_the_cycles_give_no_growth": {"left_on_each_nm2": {"CCHCHCC*": 2.8, "C*": 1.7, "CCHCHC*": 0.72, "O*": 0.33}, "most_limiting_step": "C* + O* → CO*, in the dose and purge of HCOOH. Its barrier on the bare face is 1.76 eV. Made ten times faster both ways, it raises the growth a few cycles later from 0.1 to 0.32, the most of 35 tried that pile up no residue. Over the last 20 of 200 more cycles the mean growth is 0.67 with that haste, and 0.1 without."}}, "RPBE": {"outcomes": {"50 to 650 °C": "no growth of Rh"}, "°C": [100, 150, 200, 250, 300, 350, 400], "Rh in a cycle": [0, 0, 0, 0, 0, 0, 0], "Rh from the precursor alone, with no sink for its carbon": [0, 0, 0, 0, 0, 0, 0], "Rh from the precursor alone, if its residues can form solids, and its carbon graphite, with no barrier": [0, 0, 0, 0, 0, 0, 0], "C left in broken ligands by its first dose": [0, 0, 0, 0, 0, 0.0065, 0.012], "at_400_°C_where_the_cycles_give_no_growth": {"left_on_each_nm2": {"O*": 0.73}, "most_limiting_step": "Rh(MeCp)(chd)* → Rh(chd)* + (MeCp)*, in the dose and purge of Rh(MeCp)(chd). Its barrier on the bare face is 0.21 eV. Made ten times faster both ways, it raises the growth a few cycles later from 0.002 to 0.014, the most of 36 tried that pile up no residue. Over the last 20 of 200 more cycles the mean growth is 0.014 with that haste, and 0.002 without."}}, "rev-vdW-DF2, if every adsorbate crowds every other": {"50 to 425 °C": "no growth of Rh, with solid C favoured", "450 to 575 °C": "self-limited growth, with solid C favoured", "600 to 650 °C": "self-limited growth"}}, "one_simulated_cycle": {"about": "Cycle 11 of rev-vdW-DF2's simulation at 400 °C, on each nm². Only the largest amounts are given.", "doses": [{"dose": "Rh(MeCp)(chd)", "gases_given_off_less_taken_up": {"H2(g)": 6.0, "Rh(MeCp)(chd)(g)": -1.3, "C6H6(g)": 0.93}, "left_after_its_purge": {"C*": 8.9, "CCHCHCC*": 0.43, "CCHCHC*": 0.14}}, {"dose": "HCOOH", "gases_given_off_less_taken_up": {"HCOOH(g)": -400000, "H2(g)": 400000, "CO2(g)": 400000, "CO(g)": 7700, "H2O(g)": 7700}, "left_after_its_purge": {"C*": 2.4}}]}, "simulated_window_up_to_400_°C": {"rev-vdW-DF2": "400 °C", "r²SCAN+rVV10": "none", "optB88-vdW": "375 to 400 °C", "RPBE": "none", "agreement": "The functionals disagree on whether there is one.", "rev-vdW-DF2, if every adsorbate crowds every other": "none", "what the precursor's own deposition leaves of each window if its carbon can also become graphite with no barrier": {"rev-vdW-DF2": "none", "optB88-vdW": "none"}, "caveat": "Within rev-vdW-DF2's window, a long dose of the precursor by itself favours solid C. It might go on decomposing on that solid, which the model can't show, so a real window may end far lower.", "solids_within_a_cycle": "At 400 °C rev-vdW-DF2 favours solid C after Rh(MeCp)(chd), by 0.66 eV an atom. The model keeps such atoms on top, for another dose to remove, so a real film may be less pure, or that solid.", "self-limited growth, without the window's other conditions": {"rev-vdW-DF2": "350 to 400 °C", "r²SCAN+rVV10": "350 to 400 °C", "optB88-vdW": "350 to 400 °C", "RPBE": "none"}}}